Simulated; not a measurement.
{"formula": "Gd4Zr3O12", "space_group": "P-1", "property": "lattice thermal conductivity", "of": {"temperature_K": 300}, "method": {"name": "the phonons' Boltzmann equation with three-phonon, four-phonon and isotope scattering but none by spins, and wave-like tunnelling between branches, on forces from r²SCAN", "program": "The DFT code, phono3py 4.13 and FourPhonon 1.3, with our own scripts for the force constants", "known_error": "In our test of r²SCAN near 300 K on 44 crystals that are bonded in three dimensions, it lay typically 13% above single crystals' measured values and 50% above polycrystals', and one in ten was off by a factor of 2. None of those was a metal or a magnet, or held hydrogen."}, "notes": ["The crystal is taken as perfectly ordered, and any mixing of its elements on one kind of site, as in a solid solution, would usually lower the conductivity, and greatly if their masses differ widely.", "The conductivity is a mean over directions, for the perfect lattice as it is at 0 K, whether or not that survives to this temperature.", "The force constants were fitted to the forces in 70 randomly displaced supercells, with Born charges found by perturbation theory with PBEsol, on the crystal as relaxed in that.", "The forces are those of the antiferromagnetic state that was calculated, at 0 K. Heat that the spins carry is left out, and so is their scattering of phonons. That scattering would lower the lattice's part, above all where the spins are disordered. In our test at 300 K, MnF₂, MnO and MnTe, and NiO and Fe₂O₃ with a U, came out at 0.7 to 1.4 times their measured conductivities, but Cr₂O₃ at 3.4 times.", "The strongest bonds set the cubic forces' share, which says little of a loosely held atom.", "The carriers' medians are weighted by the heat that each mode carries, and that of the free path needn't be the product of the other two. These medians follow whichever modes still carry the heat, so more scattering can raise them.", "Branches are counted from the lowest at each wavevector.", "The phonons' mesh has 343 wavevectors, and a listed mode's share of the heat is that of all its equivalent wavevectors together. The modes nearest Γ also stand for the longer waves that the mesh misses, so their shares, and those of the lowest frequencies, depend on the mesh.", "Tunnelling between branches is in the conductivity, and is left out of the shares of the heat and of the medians.", "The grains' walls are taken to scatter every phonon. The values by axis within one grain have the bulk crystal's tunnelling.", "An element's sites are numbered in the order in which the structure lists them.", "The heat capacity and the diffusivity too are the vibrations' alone.", "Wavevectors q are in the reciprocal axes of the conventional cell.", "The remaining notes are on the crystal's structure and ground state.", "The gap in r²SCAN is typically 20 to 30% too narrow, by our tests.", "r²SCAN can choose the wrong magnetic order, or give one to a crystal that really has none."], "caution": "The crystal's structure or ground state is in some doubt; see the notes after the results.", "structure": {"cell": {"a": 6.37, "b": 6.435, "c": 6.637, "alpha": 99.89, "beta": 98.14, "gamma": 99.84}, "sites": [["Gd", "2i", 0.3005, 0.1345, 0.6091], ["Gd", "2i", 0.3849, 0.6997, 0.8665], ["Zr", "1a", 0, 0, 0], ["Zr", "2i", 0.1525, 0.601, 0.3321], ["O", "2i", 0.0153, 0.6805, 0.8766], ["O", "2i", 0.0785, 0.9069, 0.2991], ["O", "2i", 0.1688, 0.4316, 0.5743], ["O", "2i", 0.312, 0.0637, 0.9406], ["O", "2i", 0.4077, 0.8094, 0.5629], ["O", "2i", 0.4126, 0.5841, 0.1814]], "relaxed_in": "r²SCAN", "starting_structure": "a guess, made by putting other elements into another crystal's structure, and relaxing or resizing it with learned potentials"}, "values": {"conductivity_W_per_m_K": 6.0, "conductivity_by_axis_W_per_m_K": {"a": 6.1, "b": 6.6, "c": 5.1}, "principal_conductivities_W_per_m_K": [5.1, 6.1, 6.9], "isotopically_pure_conductivity_W_per_m_K": 6.0, "conductivity_in_100_nm_grains_W_per_m_K": 3.7, "conductivity_by_axis_within_one_100_nm_grain_W_per_m_K": {"a": 3.5, "b": 4.1, "c": 3.3}, "frequency_below_which_heat_is_carried_in_100_nm_grains_cm-1": {"50%": 71, "90%": 193}, "percent_of_heat_by_the_lowest_three_branches_in_100_nm_grains": 67, "lattice_thermal_diffusivity_mm2_per_s": 2.5, "isochoric_heat_capacity_MJ_per_m3_K": 2.42, "heat_carriers": {"median_free_path_nm": 66, "median_speed_km_per_s": 3.1, "median_lifetime_ps": 17, "percent_of_heat_capacity_that_carries_half_the_heat": 0.51}, "frequency_below_which_heat_is_carried_cm-1": {"50%": 55, "90%": 146}, "percent_of_heat_by_frequency_cm-1": {"0 to 50": 43, "50 to 75": 27, "75 to 100": 12, "100 to 125": 4, "125 to 150": 4, "150 to 175": 3, "175 to 200": 1, "200 to 225": 0, "225 to 250": 1, "over 250": 5}, "percent_of_heat_by_branch": {"1": 27, "2": 31, "3": 22, "4": 2, "5": 1, "6": 1, "7 to 57": 15}, "modes_that_carry_the_most_heat": [{"branch": 3, "at": "q = (1/7, 0, 0)", "equivalent_wavevectors": 2, "frequency_cm-1": 48, "speed_km_per_s": 6.0, "lifetime_ps": 31, "percent_of_heat": 3.5}, {"branch": 3, "at": "q = (0, 1/7, 0)", "equivalent_wavevectors": 2, "frequency_cm-1": 49, "speed_km_per_s": 6.1, "lifetime_ps": 30, "percent_of_heat": 3.4}, {"branch": 1, "at": "q = (1/7, 0, 0)", "equivalent_wavevectors": 2, "frequency_cm-1": 25, "speed_km_per_s": 3.3, "lifetime_ps": 92, "percent_of_heat": 3.0}, {"branch": 1, "at": "q = (0, 1/7, 0)", "equivalent_wavevectors": 2, "frequency_cm-1": 26, "speed_km_per_s": 3.2, "lifetime_ps": 79, "percent_of_heat": 2.5}, {"branch": 2, "at": "q = (1/7, 0, 0)", "equivalent_wavevectors": 2, "frequency_cm-1": 27, "speed_km_per_s": 3.5, "lifetime_ps": 58, "percent_of_heat": 2.2}, {"branch": 2, "at": "q = (0, 1/7, −1/7)", "equivalent_wavevectors": 2, "frequency_cm-1": 32, "speed_km_per_s": 3.2, "lifetime_ps": 71, "percent_of_heat": 2.2}, {"branch": 2, "at": "q = (1/7, −1/7, 0)", "equivalent_wavevectors": 2, "frequency_cm-1": 33, "speed_km_per_s": 3.3, "lifetime_ps": 68, "percent_of_heat": 2.2}, {"branch": 2, "at": "q = (0, 1/7, 0)", "equivalent_wavevectors": 2, "frequency_cm-1": 28, "speed_km_per_s": 3.6, "lifetime_ps": 54, "percent_of_heat": 2.1}], "heat_capacity_weighted_anharmonic_linewidth_percent_of_frequency": 2.1, "cubic_forces_at_classical_thermal_displacements_percent_of_harmonic": 14, "four_phonon_percent_of_heat_carrying_phonons_scattering": 4, "tunnelling_percent_of_conductivity": 8}, "ground_state": {"method": "r²SCAN", "program": "dft", "energy_above_hull_meV_per_atom": 0, "magnetic_order": "antiferromagnetic", "kind_of_order_is_decided_in_this_method": false}, "notes_on_the_results": {"notes": ["The direction of the lowest principal value lies 4° from c.", "The conductivity would be 3% higher without four-phonon scattering, and unchanged in the relaxation-time approximation.", "Our own correction for the longest sound waves, which phono3py's mesh samples poorly, gives 17% of the conductivity.", "Tunnelling isn't calculated again for the mean values without four-phonon scattering, with one isotope of each element and in grains, but is held at 0.47 W/(m K).", "By the fitted force constants, the lowest optical mode at Γ is 102 cm⁻¹, with 72% of its kinetic energy on Gd (44% on Gd1 and 28% on Gd2) and 20% on Zr (16% on Zr1); and the lowest mode of the waves that double the cell, at q = (0, 0, 1/2), is 67 cm⁻¹, with 60% of its kinetic energy on Gd (53% on Gd2), 22% on Zr (16% on Zr1) and 19% on O (11% on O1).", "A separate calculation of its harmonic spectrum, by frozen waves, found no imaginary mode at its own wavevectors.", "The remaining notes are on the crystal's structure and ground state.", "Learned potentials relaxed some other structures of this formula and put them higher, and DFT didn't calculate them, so one may still be lower.", "The magnetic order is undecided, since the lowest states are too close to rank with confidence."]}, "run_times": {"this_property": ["Drawing of randomly displaced supercells: 4 s on 4 vCPUs (AMD EPYC).", "r²SCAN single point, 74 runs (spin-polarised): from 27 s (114 atoms, 2 k-points) to 3.9 min (190 atoms, 6 k-points) on 16 vCPUs, summing to 88 min.", "PBEsol single point, 2 runs (38 atoms, spin-polarised): 17 s (24 k-points) and 35 s (96 k-points) on 16 vCPUs (AMD EPYC).", "PBEsol relaxation (38 atoms, 24 k-points, spin-polarised, 6 steps): 66 s on 16 vCPUs (Intel Xeon).", "PBEsol single point with band energies, 2 runs (38 atoms, 96 k-points, spin-polarised): 81 s (bands at 108 k-points) and 2.6 min (bands at 53 k-points) on 16 vCPUs.", "PBEsol DFPT permittivity and Born charges with their ground state (38 atoms, 24 k-points, 32-point k-mesh for the field's response in a reduced basis, spin-polarised): 8.8 min on 16 vCPUs (AMD EPYC).", "phono3py and FourPhonon, phonon Boltzmann transport with three-phonon scattering and randomly sampled four-phonon processes, after a fit of force constants to given forces (19 atoms, 343 three-phonon q-points): 12 min on 16 vCPUs (AMD EPYC).", "Together these used 31 vCPU-hours."]}}